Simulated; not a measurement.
{"fragment": "HI", "formula": "HI", "covered_by": "I*, 7 in the cell, or 6.0 a nm²", "face": "NiSi(111)", "about": "Part of a network of reactions for the thermal atomic layer deposition of NiSi on itself. The slab was cut from the crystal at rev-vdW-DF2's lattice (a = 5.156, b = 3.364, c = 5.600 Å), and is 8.2 Å thick, with its lowest 57% of atoms held and Ni and Si outermost. In rev-vdW-DF2 it had the lowest surface energy, by only 1 to 3%, of 39 endings of 9 low-index faces that aren't polar, each in its smallest cell, at chemical potentials midway between those of the film's equilibria with its two neighbouring solids. In rev-vdW-DF2's tests of this slab with Cl, CO and an adatom, a finer k-mesh than the energies' moved an energy of adsorption by up to 0.01 eV (0.8%), a wider cell (where the site was the same) by 0.009 eV (0.7%), and more held layers by 0.03 eV (2.3%), where the percentages are of those energies' mean size.", "method": "Plane-wave PAW DFT in our DFT code. rev-vdW-DF2 made the structures and vibrations, from starts that learned potentials proposed, and r²SCAN+rVV10, optB88-vdW and RPBE are single points on those structures. optB88-vdW is close kin to rev-vdW-DF2, so their agreement shows little. RPBE has no dispersion, so it binds large fragments too weakly, to the slab and to each other. A star marks what is adsorbed. Energies are electronic, with no zero-point energy unless they say so. PET-MAD ran with D3 dispersion. The slab is Ni42Si48, with its lowest 51 atoms held, in a cell of 1.16 nm² by 27.5 Å, with a dipole correction. Its k-mesh is 2×2 shifted for structures and 3×3 shifted for energies, which are extrapolated from a Gaussian smearing of 0.2 eV. Each energy had a search for lower electronic states. rev-vdW-DF2's also tested for a magnet, and the other methods have spin only where it found one. In a bond or a structure the slab's atoms are marked (s) and the layer's (l), and z is from the slab's highest atom under the layer alone. Atoms count as bonded within 1.22 times the sum of their covalent radii plus 0.1 Å, and hollows of different stacking aren't told apart. Wavenumbers are with the slab held still, so by the reduced mass the stretch of a bond to one of its atoms is too low, by up to about half where that atom is much the lighter. The layer is held still too, so the stretch of a heavy atom's bond to one of its light atoms can be several times too low. The layer's copies are spectators, and whatever the equation names is added to them. Every structure has that same count, which stay whole on the slab but are arranged anew, and its energy is taken against the layer alone, as its own search arranged it, which needn't be the lowest way. What is added can squeeze the spectators into the rest of a small cell, which can cost more than on a wide face at this coverage. Only a metal atom that is added, bare or in a complex, may bond to spectators, and not if one of its ligands is their like. Any other bond to one counts as another species, and so as another step. Whether such a layer would form, or last at a process's temperature, isn't tested here.", "the_layer_alone_in_rev-vdW-DF2": {"copies_by_their_bonds": {"I to 1 Ni and 1 Si": 3, "I to 1 Si": 3, "I to 2 Si": 1}}, "known_errors": ["Against 9 binding energies of H, O and small molecules on Ru, Rh and Ir, derived from measurements, the mean absolute error was 0.33 eV (29% of the mean size) in rev-vdW-DF2, 0.49 (43%) in r²SCAN+rVV10, 0.33 (29%) in optB88-vdW and 0.29 (25%) in RPBE. In rev-vdW-DF2, all of them were too strong. RPBE's error is mostly that of NH₃ and two alkanes, which it binds too weakly or not at all. In rev-vdW-DF2, 7 differences between them of over 0.2 eV (0.61 on average) were 25% off, and 100% had the right sign. So rev-vdW-DF2 missed our pass mark (0.2 eV and 25%, with differences under 50% off and 85% right in sign). Trends between faces are barely tested. No measured case had a halogen, a precursor or a large ligand, or was on Mo or a compound.", "That check is of clean faces. Among spectators only two values were checked, water's binding among O on Ru and CO's barrier to burning among O on Rh (with 0.44 of a layer, against the measured 0.5), and the mean absolute error was 0.18 eV (20% of the mean size) in rev-vdW-DF2, 0.33 (37%) in r²SCAN+rVV10, 0.18 (21%) in optB88-vdW and 0.27 (30%) in RPBE. These are too few for a pass.", "A lower arrangement may exist. A fragment that is no step's reactant has seldom had such a start.", "Of 161 random states and tops on covered faces, a search twice as long from another seed found one lower by over 0.1 eV for 29 (18%), by 1.12 eV at most, and only a higher one for 25. It found one for 1 of the 2 that had none.", "In 14 random cases with no spin in the narrower cells, VASP's r²SCAN+rVV10 gave the saddles' heights over their two ends within 0.008 eV of this program's on average (1.0% of their mean size), and 0.04 eV at worst."], "search": "The learned potential PET-MAD relaxed 62 starts, and then 32 changes to the lowest. Some were set aside, as it broke up (5 starts); it bonded to a spectator (3 starts). Another learned potential relaxed the lowest again. DFT relaxed 5 of the proposed structures.", "reaction": "HI(g) → HI*", "its_energy_eV": {"covered": {"rev-vdW-DF2": -0.28, "r²SCAN+rVV10": -0.31, "optB88-vdW": -0.34, "RPBE": 0.07, "range": "0.41 eV, 164% of their mean size (0.06 eV without RPBE)", "signs": "differ, but only by RPBE's"}, "clean": {"rev-vdW-DF2": -0.39, "r²SCAN+rVV10": -0.41, "optB88-vdW": -0.42, "RPBE": 0.06}}, "rise_from_the_clean_face_eV": {"rev-vdW-DF2": 0.11, "r²SCAN+rVV10": 0.1, "optB88-vdW": 0.08, "RPBE": 0.01, "range": "0.10 eV, of values near zero (0.03 eV without RPBE)", "signs": "too near zero to tell"}, "in_rev-vdW-DF2": {"bonded": "it lies clear of the slab", "bonded_on_the_clean_face": "no bond to the slab", "bonds_to_the_slab_Å": "none, and the nearest contact is 4.33 Å", "own_bonds_Å": {"I1–H2": 1.65}, "bader_charge_e": -0.03, "bader_charges_e": {"I1": 0.0, "H2": -0.03}, "work_function_eV": {"the_layer_alone": 4.83, "with_it": 4.98}, "wavenumbers_cm-1": "19 25 33 241 267 1996", "to_the_nearest_spectators_Å": ["H2–I(l) 2.67", "I1–I(l) 4.06", "I1–I(l) 4.21"], "structure_Å": "I1 0.00 0.00 5.08; H2 0.56 -0.91 3.83; I(l) 1.46 -2.85 2.23; I(l) -0.91 2.72 2.20; I(l) -2.69 -1.85 2.42"}, "doubts": ["Some of these results are doubtful; see the notes after them."], "notes_on_the_results": {"doubts": ["In rev-vdW-DF2 1 of 5 starts of HI* didn't stay as they were. The lowest of those bonded to a spectator, or changed or pushed off one, 0.49 eV above the given state.", "In rev-vdW-DF2 3 of 5 starts of HI* on the clean face didn't stay as they were. The lowest of those became H* + I*, 1.50 eV below the given state, which may be short-lived."]}, "run_times": ["a search for a fragment's layers with the learned potential PET-MAD (102 atoms): 2,554 s on 16 vCPUs (AMD EPYC).", "anneals by molecular dynamics, and relaxations with a learned potential, and not DFT (97 atoms): 63 s on one shared H100.", "relaxations with a learned potential, and not DFT, 2 runs (97 to 99 atoms): 1 to 2 s each on one shared H100.", "rev-vdW-DF2 relaxation of a slab in our DFT code, 9 runs (97 to 99 atoms): 92 to 595 s each on 16 vCPUs (AMD EPYC, Intel Xeon).", "rev-vdW-DF2 single point on a slab in our DFT code, with a search for lower electronic states, 4 runs (97 to 99 atoms): 30 to 1,218 s each on 16 vCPUs (AMD EPYC, Intel Xeon).", "a search for a fragment's poses with the learned potential PET-MAD (92 atoms): 210 s on 16 vCPUs (AMD EPYC).", "a search for a fragment's poses among spectators with the learned potential PET-MAD (99 atoms): 553 s on 16 vCPUs (Intel Xeon).", "r²SCAN+rVV10 single point on a slab in our DFT code, with a search for lower electronic states, 2 runs (97 to 99 atoms): 206 to 501 s each on 16 vCPUs (AMD EPYC, Intel Xeon).", "optB88-vdW single point on a slab in our DFT code, with a search for lower electronic states, 2 runs (97 to 99 atoms): 58 to 59 s each on 16 vCPUs (AMD EPYC).", "RPBE single point on a slab in our DFT code, with a search for lower electronic states, 2 runs (97 to 99 atoms): 62 to 90 s each on 16 vCPUs (Intel Xeon).", "rev-vdW-DF2 force constants of an adsorbate by finite differences in our DFT code (99 atoms): 649 s on 16 vCPUs (Intel Xeon)."]}